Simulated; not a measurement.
{"series": "Asymmetric high-angle grain boundaries in Au (fcc)", "what_changes": "the misorientation and the plane, drawn at random from those that fit a small cell, and not from a real film's", "about": "These values are gathered from the members' own records, and the series may have further members that aren't given here. A pair of members is compared in the methods that have both. The methods disagree on it if two put it in opposite orders, each by more than any stated margin, and it's otherwise too close to tell if one is within that margin. Signs are counted likewise. A percentage is null where the mean size is within the margin. Agreement between methods doesn't show that they're right.", "quantities": [{"quantity": "the specific resistance at 300 K, in fΩ m²", "methods_and_checks": ["Plane-wave DFT, of one flat boundary in a small repeat, which r²SCAN relaxed from learned potentials' proposals. A resistance is from the Landauer transmission, and leaves out the perfect crystals' ballistic one. This method missed its lab check. As a share of what measured polycrystals show for each boundary crossed, which is itself uncertain by up to twofold, the median resistance of three to five clean general boundaries was about 110% in Al, 30% in Cu and 30% in Ni. Against less certain measurements it was about 110% in Ag, 50% in Au and 90% in Mo. In Zn the search gave too few boundaries to compare. Earlier studies by this method missed too, as real boundaries in bulk metals resisted more than the calculated ones. These energies haven't been compared with measurements."], "members": [{"member": "asymmetric 33.6° boundary (-2 -13 5)/(-3 -3 2) (Σ33)", "note": "In r²SCAN another form, within 0.01 J/m² of this one, resists 6% less.", "r²SCAN": 0.294, "PBEsol": 0.317, "LAK": 0.271, "PBEsol+SOC": 0.351}, {"member": "asymmetric 35.4° boundary (1 -4 1)/(-11 -4 5) (Σ27)", "note": "In r²SCAN another form, within 0.01 J/m² of this one, resists 16% more.", "r²SCAN": 0.219, "PBEsol": 0.234, "LAK": 0.2, "PBEsol+SOC": 0.258}, {"member": "asymmetric 40.5° boundary (5 -14 3)/(-5 -13 6) (Σ23)", "note": "In r²SCAN another form, within 0.01 J/m² of this one, resists 10% more.", "r²SCAN": 0.254, "PBEsol": 0.274, "LAK": 0.233, "PBEsol+SOC": 0.303}, {"member": "asymmetric 52.2° boundary (3 -4 0)/(2 -11 10) (Σ75)", "note": "In PBEsol and PBEsol+SOC: a crystal's potential in the slab strays from its bulk's by over 0.15 eV somewhere, so the slab may be too short.", "r²SCAN": 0.245, "PBEsol": 0.269, "LAK": 0.226, "PBEsol+SOC": 0.301}, {"member": "asymmetric 61.9° boundary (1 -5 5)/(-7 -1 1) (Σ17)", "r²SCAN": 0.194, "PBEsol": 0.204, "LAK": 0.187, "PBEsol+SOC": 0.222}], "agreement": {"margin": 0.01, "all methods": {"on_each_member's_sign": {"agree": 5, "disagree": 0}, "on_each_pair's_order": {"agree": 9, "disagree": 0, "too_close_to_tell": 1}}, "PBEsol against r²SCAN": {"on_each_member's_sign": {"agree": 5, "disagree": 0}, "on_each_pair's_order": {"agree": 9, "disagree": 0, "too_close_to_tell": 1}, "mean_difference": 0.0184, "mean_absolute_difference_as_percent_of_the_mean_size": 7.6, "mean_absolute_difference_in_changes_between_members_as_percent_of_their_mean_size": 15.3}, "LAK against r²SCAN": {"on_each_member's_sign": {"agree": 5, "disagree": 0}, "on_each_pair's_order": {"agree": 9, "disagree": 0, "too_close_to_tell": 1}, "mean_difference": -0.0178, "mean_absolute_difference_as_percent_of_the_mean_size": 7.4, "mean_absolute_difference_in_changes_between_members_as_percent_of_their_mean_size": 14.5}, "PBEsol+SOC against r²SCAN": {"on_each_member's_sign": {"agree": 5, "disagree": 0}, "on_each_pair's_order": {"agree": 9, "disagree": 0, "too_close_to_tell": 1}, "mean_difference": 0.0458, "mean_absolute_difference_as_percent_of_the_mean_size": 19.0, "mean_absolute_difference_in_changes_between_members_as_percent_of_their_mean_size": 31.9}}}, {"quantity": "the energy, in J/m²", "methods_and_checks": ["Plane-wave DFT, of one flat boundary in a small repeat, which r²SCAN relaxed from learned potentials' proposals. A resistance is from the Landauer transmission, and leaves out the perfect crystals' ballistic one. This method missed its lab check. As a share of what measured polycrystals show for each boundary crossed, which is itself uncertain by up to twofold, the median resistance of three to five clean general boundaries was about 110% in Al, 30% in Cu and 30% in Ni. Against less certain measurements it was about 110% in Ag, 50% in Au and 90% in Mo. In Zn the search gave too few boundaries to compare. Earlier studies by this method missed too, as real boundaries in bulk metals resisted more than the calculated ones. These energies haven't been compared with measurements."], "members": [{"member": "asymmetric 33.6° boundary (-2 -13 5)/(-3 -3 2) (Σ33)", "note": "In r²SCAN another form, within 0.01 J/m² of this one, resists 6% less.", "r²SCAN": 0.44, "PBEsol": 0.6, "RPBE": 0.36}, {"member": "asymmetric 35.4° boundary (1 -4 1)/(-11 -4 5) (Σ27)", "note": "In r²SCAN another form, within 0.01 J/m² of this one, resists 16% more.", "r²SCAN": 0.45, "PBEsol": 0.59, "RPBE": 0.37}, {"member": "asymmetric 40.5° boundary (5 -14 3)/(-5 -13 6) (Σ23)", "note": "In r²SCAN another form, within 0.01 J/m² of this one, resists 10% more.", "r²SCAN": 0.43, "PBEsol": 0.59, "RPBE": 0.36}, {"member": "asymmetric 52.2° boundary (3 -4 0)/(2 -11 10) (Σ75)", "note": "In PBEsol and PBEsol+SOC: a crystal's potential in the slab strays from its bulk's by over 0.15 eV somewhere, so the slab may be too short.", "r²SCAN": 0.38, "PBEsol": 0.52, "RPBE": 0.32}, {"member": "asymmetric 61.9° boundary (1 -5 5)/(-7 -1 1) (Σ17)", "r²SCAN": 0.28, "PBEsol": 0.37, "RPBE": 0.23}], "agreement": {"margin": 0.03, "all methods": {"on_each_member's_sign": {"agree": 5, "disagree": 0}, "on_each_pair's_order": {"agree": 7, "disagree": 0, "too_close_to_tell": 3}}, "PBEsol against r²SCAN": {"on_each_member's_sign": {"agree": 5, "disagree": 0}, "on_each_pair's_order": {"agree": 7, "disagree": 0, "too_close_to_tell": 3}, "mean_difference": 0.138, "mean_absolute_difference_as_percent_of_the_mean_size": 34.8, "mean_absolute_difference_in_changes_between_members_as_percent_of_their_mean_size": 40.0}, "RPBE against r²SCAN": {"on_each_member's_sign": {"agree": 5, "disagree": 0}, "on_each_pair's_order": {"agree": 7, "disagree": 0, "too_close_to_tell": 3}, "mean_difference": -0.068, "mean_absolute_difference_as_percent_of_the_mean_size": 17.2, "mean_absolute_difference_in_changes_between_members_as_percent_of_their_mean_size": 20.0}}}]}